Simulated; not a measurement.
{"formula": "CaPb2SnBr8", "space_group": "P2/m", "property": "refractive index and optical absorption", "method": {"name": "r²SCAN with spin–orbit coupling, by independent particles, with the shift that would give HSE06's gap without the coupling, and without excitons, local fields or phonons", "program": "dft", "known_error": "In our tests it missed 15 measured gaps of compounds of Tl, Pb or Bi by 0.4 eV on average, mostly too low, and eight refractive indices were 4% too high."}, "notes": ["Each transition is smeared by 0.1 eV, which limits how well an onset is placed.", "In our tests on five halides of Tl or Pb, HSE06's gap with the coupling was 0.4 to 1.0 eV narrower than the measured one.", "The remaining notes are on the crystal's structure and ground state.", "Without spin–orbit coupling, the gap in r²SCAN+rVV10 of a halide of Tl or Pb is typically about 10% too narrow.", "With spin–orbit coupling a gap in r²SCAN+rVV10 is usually too narrow, so it needn't be nearer the real one than the gap without."], "values": {"refractive_index_at_long_wavelengths": 2.17, "electronic_permittivity": 4.73, "refractive_index_at_589_nm": 2.33, "refractive_index_at_589_nm_by_polarisation": {"at 40° from c": 2.31, "along b": 2.32, "at 40° from a": 2.36}, "birefringence_at_long_wavelengths": 0.03, "birefringence_at_589_nm": 0.046, "abbe_number": 8.1, "onset_of_direct_absorption_at_1_per_μm_eV": 2.89, "onset_above_band_gap_eV": 0.32, "onset_of_direct_absorption_at_10_per_μm_eV": 3.03, "direct_absorption_at_589_nm_per_μm": 0, "efficiency_of_an_ideal_solar_cell_0.5_μm_thick_by_direct_absorption_percent": 5.1}, "structure": {"cell": {"a": 6.703, "b": 8.82, "c": 7.046, "beta": 90.16}, "sites": [["Ca", "1a", 0, 0, 0], ["Pb", "2l", 0.5, 0.2475, 0.5], ["Sn", "1b", 0, 0.5, 0], ["Br", "2m", 0.2377, 0, 0.6574], ["Br", "2n", 0.2431, 0.5, 0.6508], ["Br", "4o", 0.246, 0.2442, 0.144]], "relaxed_in": "r²SCAN+rVV10", "starting_structure": "a calculated one from the Alexandria database"}, "ground_state": {"method": "r²SCAN+rVV10", "program": "dft", "energy_above_hull_meV_per_atom": 41, "magnetic_order": "none"}, "notes_on_the_results": {"notes": ["Every transition is moved up by 0.40 eV, which without the coupling would make the least direct gap 3.47 eV, as in HSE06. The coupling narrows r²SCAN's least direct gap by 0.58 eV, to 2.50 eV, which the shift makes 2.89 eV. It narrows r²SCAN's band gap by 0.54 eV, and the same change turns the 3.11 eV in HSE06 into 2.57 eV.", "Up to 10 eV, the mean ε₂, smoothed by 0.1 eV, has peaks of 6.0 at 5.1 eV and 6.0 at 5.9 eV.", "Sunlight (AM1.5G) offers 5.4 mA/cm² above the band gap of 2.57 eV, of which a film 500 nm thick on a mirror, with no reflection at its front, absorbs 2.5 by direct transitions. With only the radiative loss of a perfect absorber with that gap, a film's efficiency would be 5.1%. With so indirect a gap a real film also absorbs with a phonon's help, as silicon does, and could be far more efficient.", "Without the coupling, by the same functional and shift, absorption would reach 1 per μm at 3.47 eV, which is 0.36 eV above its band gap of 3.11 eV; the index at 589 nm would be 2.25; the Abbe number would be 12.3; a film's efficiency would be 1.2%."]}, "run_times": {"this_property": ["r²SCAN single point, 2 runs (12 atoms): 6 s (24 k-points) and 23 s (96 k-points) on 4 vCPUs.", "r²SCAN single point with band energies, 2 runs (12 atoms, 24 k-points): 8 s (bands at 45 k-points) and 11 s (bands at 72 k-points) on 16 vCPUs.", "r²SCAN single point with band energies, 2 runs (12 atoms, 24 k-points, bands at 20 k-points): 15 to 16 s each on 4 vCPUs (Intel Xeon).", "HSE06 single point with band energies (12 atoms, 24 k-points, bands at 6 k-points): 20 s on 16 vCPUs (Intel Xeon).", "r²SCAN+SOC single point with band energies (12 atoms, 24 k-points, with a search for the band edges over many further k-points): 19 s on 16 vCPUs (Intel Xeon).", "r²SCAN+SOC single point with independent-particle optics (12 atoms, 72 k-points, 576-point k-mesh for the optics, 262 bands): 4.6 min on 16 vCPUs (AMD EPYC).", "r²SCAN single point with independent-particle optics (12 atoms, 72 k-points, 576-point k-mesh for the optics, 131 bands): 84 s on 16 vCPUs (Intel Xeon).", "r²SCAN single point with independent-particle optics (12 atoms, 48 k-points, 24-point k-mesh for the optics, 131 bands, k·p interpolation between the k-points): 2.2 min on 4 vCPUs (Intel Xeon).", "Together these used 2.1 vCPU-hours."]}}